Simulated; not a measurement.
{"formula": "Ca2Mn2C2N", "space_group": "C2/m", "property": "altermagnetism and spin splitting", "method": {"name": "r²SCAN", "program": "dft", "known_error": "Its classing of a given order agreed with a second analysis for all 137 antiferromagnets in our tests, so it is as sure as the calculated order and structure."}, "notes": ["The remaining notes are on the crystal's structure and ground state.", "r²SCAN can give a metal moments that are too large, or that the real one lacks, and can choose the wrong order."], "values": {"is_altermagnet": false, "largest_spin_moment_within_a_sphere_μB": 1.77}, "structure": {"cell": {"a": 10.396, "b": 3.359, "c": 6.237, "beta": 123.46}, "sites": [["Ca", "4i", 0.4338, 0, 0.6759], ["Mn", "4i", 0.1988, 0, 0.0822], ["C", "4i", 0.2024, 0, 0.7629], ["N", "2a", 0, 0, 0]], "relaxed_in": "r²SCAN", "starting_structure": "a calculated one from the Alexandria database"}, "ground_state": {"method": "r²SCAN", "program": "dft", "energy_above_hull_meV_per_atom": 63, "magnetic_order": "antiferromagnetic"}, "notes_on_the_results": {"notes": ["In the calculated order, spins are parallel out to 3.36 Å, and opposed in all of the Mn–Mn pairs at 3.67 Å and in all at 4.97 Å. The real crystal's pattern can be another.", "It isn't an altermagnet, since a translation takes one spin's atoms to the other's, which makes the two spins' bands the same at every k-point. None of the orders that were searched is one."]}}